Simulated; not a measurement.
{"formula": "ZrNbSe4", "space_group": "P2/m", "property": "one free layer's structure and bands, and the energy to peel it off the crystal", "method": {"name": "r²SCAN+rVV10", "program": "dft", "known_error": "In our tests its exfoliation energies lay within the wide scatter of measurements for three crystals and 35% under the one measurement for a fourth, and of gapless layers only graphene has been compared, whose work function it put 0.3 eV too low."}, "notes": ["The layer's values leave out spin–orbit coupling.", "The shortest contact between the crystal's layers is Se–Se.", "The layer was relaxed with about 14 Å of vacuum between its images, keeping its symmetry, and wasn't tested for distortions or unstable vibrations. Its cell is converged to about 0.3% by its stress, with any steps made between relaxations in fixed cells.", "The space group and the ground state are the bulk crystal's, as are the sizes of the errors in the later notes, though their warnings about the method hold for the layer too."], "structure": {"free_layer": {"layer_group_in_its_standard_setting": "p2/m11", "cell": {"a": 3.622, "b": 6.306, "gamma": 90.0}, "columns": ["element", "x", "y", "height_Å"], "atoms": [["Zr", 0.0, 0.0, 0.0], ["Nb", 0.5, 0.5, 0.0], ["Se", 0.5, 0.8244, -1.625], ["Se", 0.0, 0.3398, -1.604], ["Se", 0.0, 0.6602, 1.604], ["Se", 0.5, 0.1756, 1.625]], "relaxed_in": "r²SCAN+rVV10"}, "bulk_crystal": {"cell": {"a": 6.306, "b": 3.622, "c": 6.208, "beta": 89.84}, "sites": [["Zr", "1a", 0, 0, 0], ["Nb", "1e", 0.5, 0.5, 0], ["Se", "2m", 0.3409, 0, 0.7416], ["Se", "2n", 0.1747, 0.5, 0.2619]], "relaxed_in": "r²SCAN+rVV10", "starting_structure": "a calculated one, made by putting other elements into a structure from the Materials Project or the Crystallography Open Database and relaxing it with the learned potential PET-OMat"}}, "values": {"exfoliation_energy_meV_per_Å2": 22.5, "exfoliation_energy_meV_per_atom": 86, "layer_band_gap_eV": 0.0, "layer_states_at_fermi_level_per_eV_per_atom": 0.38, "layer_work_function_eV": 5.2, "layer_magnetic_order": "none", "layer_thickness_between_outermost_nuclei_Å": 3.25, "layer_strain_when_freed_percent": 0.0, "layer_spacing_in_the_crystal_Å": 6.21, "shortest_contact_between_layers_Å": 3.6}, "ground_state": {"method": "r²SCAN+rVV10", "program": "dft", "energy_above_hull_meV_per_atom": 59, "magnetic_order": "none"}, "run_times": {"this_property": ["r²SCAN+rVV10 single point, 11 runs (6 atoms): from 10 s (135 k-points, spin-polarised, cell with vacuum) to 31 s (1,485 k-points) on 16 vCPUs, summing to 3.4 min.", "r²SCAN+rVV10 single point, 2 runs (6 atoms, 135 k-points, cell with vacuum): 23 s each on 4 vCPUs (Intel Xeon).", "r²SCAN+rVV10 relaxation in a fixed cell, 3 runs (6 atoms, 135 k-points, cell with vacuum, 4 steps): 8 to 16 s each on 16 vCPUs (Intel Xeon), summing to 35 s.", "r²SCAN+rVV10 single point with band energies (6 atoms, 135 k-points, bands at 176 k-points, cell with vacuum): 12 s on 16 vCPUs (Intel Xeon).", "Together these used 71 vCPU-minutes."]}}